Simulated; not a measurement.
{"material": "Mo(110) on MgTiO₃(10−14) (ilmenite structure)", "family": "metal films on oxides and halides", "design": {"metal": "Mo(110)", "substrate": "MgTiO3(10-14)"}, "interface": "Mo(110) on MgTiO₃(10−14) (ilmenite structure)", "metal_structure": "bcc", "model": "A clean film on a clean face, at 0 K. It is strained to a common cell with at least six of its atoms to a layer, and never to a smaller one or a multiple of that, even where the two lattices match, so it usually meets the face at many different sites. The work of adhesion is the work to part them, or twice the metal's surface energy if that is less. The contact angle follows from it by the Young–Dupré equation.", "method": "r²SCAN+rVV10 with PAW at 450 eV, in the DFT code. The learned potential PET-MAD searched for the face's reconstruction and the film's placing, and DFT relaxed the lowest that it found, with the ceramic's lower half held and the film's outer layers rigid. There is no dipole correction. Each material's crystal and surface energy, and an insulator's band edges, were calculated once beforehand, and aren't among this design's timed runs.", "check_against_measurements": {"summary": "The work of adhesion was compared with published wetting, mostly read at second hand (Harding 1970, Ogino 1973, Li 1992, Gladkikh 2015, and others). Nearly all is of liquid drops, whose works were divided by 0.78, the median ratio of the liquids' measured tensions to the calculated surface energies. On 46 pairs, changes were 0.73 J/m² off, against 0.84 for predicting none, but changes of substrate alone were no better than predicting none, and Fe, Co and Ni on silica came out about 1 J/m² too low. So the least change is supported only for a change of metal. A single contact angle, fitted to all pairs, does better, at 0.60. Pairs that reacted in the laboratory were left out, though some are allowed here, such as Ti on MgO. The angle was not scored, and the height and the barrier are unchecked. Three pairs that were found later, on Y₂O₃ and BaTiO₃, were missed by 0.4 to 0.6 J/m², and leave those figures nearly as they are. Only 16 of the listed crystals were compared, so the rest are unchecked, as are films of Sb, Bi and compounds.", "properties": {"work of adhesion": {"bar": "missed, with an error in a change of 0.73 J/m² where at most 0.45 was allowed, and 73% of signs right where 80% were needed", "least_change_taken_as_resolved": "0.8 J/m²"}}, "failed": {"a work of adhesion's change between two substrates": "an error in a change of 0.68 J/m², against a bar of 0.45 and 0.60 for predicting no change"}}, "warnings": ["A barrier below about 1 eV may be no barrier at all, since r²SCAN's Fermi level stops near its own conduction edge, which lies up to 0.8 eV below HSE06's.", "There is no Hubbard U, and no spin unless the metal is a magnet, so electrons that pass to the oxide's cations are poorly described."], "work_of_adhesion_J_per_m2": 1.62, "work_to_part_J_per_m2": 1.62, "work_to_part_before_sides_relax_J_per_m2": 2.54, "work_to_part_by_PET_MAD_J_per_m2": 1.19, "given_back_as_sides_relax_J_per_m2": {"film": 0.17, "ceramic": 0.75}, "contact_angle_degrees": 121, "metal_surface_energy_J_per_m2": 3.37, "ceramic_surface_energy_mean_of_both_faces_J_per_m2": 1.35, "first_layer_above_highest_ceramic_atom_angstrom": 1.47, "first_layer_to_nearest_ceramic_atom": {"Mo–O": {"least_angstrom": 2.11, "mean_angstrom": 2.46, "film_atoms": 11, "film_atoms_near_the_least": 7, "near_means_within_angstrom": 0.35}, "Mo–Mg": {"least_angstrom": 2.84, "mean_angstrom": 3.41, "film_atoms": 11, "film_atoms_near_the_least": 3, "near_means_within_angstrom": 0.35}, "Mo–Ti": {"least_angstrom": 2.73, "mean_angstrom": 3.46, "film_atoms": 11, "film_atoms_near_the_least": 4, "near_means_within_angstrom": 0.35}}, "in_the_top_angstrom_of_a_cell_of_the_bare_face": "3 O and 1 Ti", "area_angstrom2": 74.9, "film_principal_strains": [0.0076, -0.0325], "angle_as_laid_between_film_shortest_in_plane_bond_and_face_shortest_repeat_degrees": 30.5, "k_mesh": [5, 2, 1], "electron_barrier_with_HSE06_edges_eV": 0.9, "ceramic_HSE06_gap_on_its_mesh_eV": 5.34, "barrier_range_over_the_middle_atoms_eV": 0.19, "barrier_definition": "The bulk's HSE06 conduction edge, lined up on the electrostatic potential at the slab's middle atoms, less the slab's r²SCAN+rVV10 Fermi level. The range is the span of those atoms' line-ups. That span is between single sites of a thin, relaxed slab, and isn't the mean's error. In 173 test designs the innermost atoms alone moved the mean by at most about 0.25 eV.", "bulk_HSE06_and_r2SCAN_edges_seconds_on_16_CPUs": 20, "crystals": ["MgTiO₃ is indexed in R-3, with a = 5.043 Å, c = 13.833 Å, as DFT relaxed it. It started from the Crystallography Open Database's entry 9003758, which PET-MAD relaxed first."], "structure_relaxed_by_PET_MAD": {"cell_angstrom": [[2.833, 4.172, 0.0], [-12.291, 8.345, 0.0], [0.0, 0.0, 29.802]], "elements": ["O", "O", "O", "O", "O", "O", "Mg", "Mg", "Ti", "Ti", "Ti", "Ti", "Mg", "Mg", "O", "O", "O", "O", "O", "O", "O", "O", "O", "O", "O", "O", "Mg", "Mg", "Ti", "Ti", "Ti", "Ti", "Mg", "Mg", "O", "O", "O", "O", "O", "O", "O", "O", "O", "O", "O", "O", "Mg", "Mg", "Ti", "Ti", "Ti", "Ti", "Mg", "Mg", "O", "O", "O", "O", "O", "O", "O", "O", "O", "O", "O", "O", "Mg", "Mg", "Ti", "Ti", "Ti", "Ti", "Mg", "Mg", "O", "O", "O", "O", "O", "O", "Mo", "Mo", "Mo", "Mo", "Mo", "Mo", "Mo", "Mo", "Mo", "Mo", "Mo", "Mo", "Mo", "Mo", "Mo", "Mo", "Mo", "Mo", "Mo", "Mo", "Mo", "Mo", "Mo", "Mo", "Mo", "Mo", "Mo", "Mo", "Mo", "Mo", "Mo", "Mo", "Mo", "Mo", "Mo", "Mo", "Mo", "Mo", "Mo", "Mo", "Mo", "Mo", "Mo", "Mo"], "positions_angstrom": [[-0.934, 2.451, 5.5], [-7.08, 6.624, 5.5], [-3.63, 3.218, 6.184], [-9.776, 7.39, 6.184], [1.459, 4.124, 6.15], [-4.686, 8.296, 6.15], [-5.586, 3.898, 6.618], [-11.731, 8.07, 6.618], [-2.428, 1.843, 6.478], [-8.574, 6.015, 6.478], [0.164, 3.041, 6.797], [-5.982, 7.214, 6.797], [-2.908, 4.89, 7.056], [-9.054, 9.063, 7.056], [-0.916, 4.713, 7.119], [-7.061, 8.885, 7.119], [-4.874, 5.633, 7.176], [-11.02, 9.806, 7.176], [-1.518, 2.239, 8.0], [-7.664, 6.412, 8.0], [-2.752, 6.767, 8.139], [-8.897, 10.94, 8.139], [0.715, 3.43, 8.873], [-5.43, 7.602, 8.873], [-3.309, 4.28, 8.94], [-9.455, 8.452, 8.94], [-1.298, 3.95, 9.203], [-7.443, 8.123, 9.203], [-4.438, 6.082, 9.178], [-10.583, 10.254, 9.178], [-1.737, 7.272, 9.631], [-7.882, 11.445, 9.631], [-1.51, 1.04, 9.638], [-7.656, 5.212, 9.638], [-5.668, 4.873, 9.895], [-11.813, 9.045, 9.895], [-0.72, 5.748, 9.95], [-6.866, 9.921, 9.95], [-3.394, 6.539, 10.678], [-9.54, 10.712, 10.678], [-1.357, 2.782, 10.856], [-7.502, 6.955, 10.856], [-4.026, 3.563, 11.609], [-10.167, 7.725, 11.617], [0.929, 4.46, 11.621], [-5.235, 8.619, 11.632], [-3.238, 8.289, 11.878], [-9.372, 12.447, 11.878], [-2.997, 2.055, 11.901], [-9.152, 6.205, 11.918], [-0.334, 3.294, 12.306], [-6.49, 7.447, 12.337], [-3.402, 5.369, 12.309], [-9.518, 9.517, 12.304], [-1.406, 5.038, 12.639], [-7.548, 9.191, 12.692], [0.669, 1.728, 12.668], [-5.49, 5.892, 12.727], [-1.957, 2.546, 13.416], [-8.139, 6.679, 13.454], [-3.311, 7.16, 13.584], [-9.404, 11.269, 13.582], [0.239, 3.751, 14.294], [-5.95, 7.883, 14.321], [-3.758, 4.623, 14.25], [-9.916, 8.779, 14.299], [-1.774, 4.324, 14.582], [-7.978, 8.408, 14.693], [1.296, 2.219, 14.5], [-4.85, 6.39, 14.595], [-2.106, 7.605, 15.029], [-8.284, 11.787, 15.11], [0.917, 5.519, 15.019], [-5.311, 9.606, 15.052], [0.075, 1.015, 15.435], [-6.052, 5.188, 15.583], [-1.169, 6.038, 15.401], [-7.308, 10.158, 15.634], [-3.724, 6.602, 16.156], [-10.132, 11.062, 16.149], [-4.281, 10.334, 17.587], [-4.568, 7.697, 17.733], [-1.85, 9.067, 17.53], [-6.828, 11.386, 17.546], [-6.988, 8.763, 17.578], [-9.363, 12.555, 17.47], [-9.552, 9.776, 17.699], [-11.944, 13.677, 17.797], [-9.262, 15.222, 17.539], [-14.355, 14.808, 17.489], [-11.714, 16.212, 17.719], [-3.016, 11.044, 19.8], [-3.187, 8.371, 19.803], [-3.381, 5.724, 19.812], [-5.488, 12.15, 19.809], [-5.689, 9.554, 19.805], [-8.012, 13.276, 19.778], [-8.189, 10.643, 19.777], [-10.491, 14.396, 19.814], [-10.681, 11.757, 19.788], [-13.031, 15.591, 19.842], [-13.204, 12.916, 19.833], [-4.369, 10.259, 22.08], [-4.539, 7.604, 22.08], [-1.876, 9.121, 22.08], [-6.861, 11.397, 22.08], [-7.031, 8.742, 22.08], [-9.353, 12.535, 22.08], [-9.523, 9.88, 22.08], [-11.845, 13.673, 22.08], [-9.183, 15.19, 22.08], [-14.338, 14.811, 22.08], [-11.675, 16.328, 22.08], [-3.037, 11.017, 24.302], [-3.208, 8.362, 24.302], [-3.378, 5.707, 24.302], [-5.53, 12.155, 24.302], [-5.7, 9.5, 24.302], [-8.022, 13.293, 24.302], [-8.192, 10.638, 24.302], [-10.514, 14.431, 24.302], [-10.684, 11.776, 24.302], [-13.006, 15.569, 24.302], [-13.176, 12.914, 24.302]]}, "structure_relaxed_by_DFT": {"cell_angstrom": [[2.833, 4.172, 0.0], [-12.291, 8.345, 0.0], [0.0, 0.0, 29.802]], "elements": ["O", "O", "O", "O", "O", "O", "Mg", "Mg", "Ti", "Ti", "Ti", "Ti", "Mg", "Mg", "O", "O", "O", "O", "O", "O", "O", "O", "O", "O", "O", "O", "Mg", "Mg", "Ti", "Ti", "Ti", "Ti", "Mg", "Mg", "O", "O", "O", "O", "O", "O", "O", "O", "O", "O", "O", "O", "Mg", "Mg", "Ti", "Ti", "Ti", "Ti", "Mg", "Mg", "O", "O", "O", "O", "O", "O", "O", "O", "O", "O", "O", "O", "Mg", "Mg", "Ti", "Ti", "Ti", "Ti", "Mg", "Mg", "O", "O", "O", "O", "O", "O", "Mo", "Mo", "Mo", "Mo", "Mo", "Mo", "Mo", "Mo", "Mo", "Mo", "Mo", "Mo", "Mo", "Mo", "Mo", "Mo", "Mo", "Mo", "Mo", "Mo", "Mo", "Mo", "Mo", "Mo", "Mo", "Mo", "Mo", "Mo", "Mo", "Mo", "Mo", "Mo", "Mo", "Mo", "Mo", "Mo", "Mo", "Mo", "Mo", "Mo", "Mo", "Mo", "Mo", "Mo"], "positions_angstrom": [[-0.934, 2.451, 5.5], [-7.08, 6.624, 5.5], [-3.63, 3.218, 6.184], [-9.776, 7.39, 6.184], [1.459, 4.124, 6.15], [-4.686, 8.296, 6.15], [-5.586, 3.898, 6.618], [-11.731, 8.07, 6.618], [-2.428, 1.843, 6.478], [-8.574, 6.015, 6.478], [0.164, 3.041, 6.797], [-5.982, 7.214, 6.797], [-2.908, 4.89, 7.056], [-9.054, 9.063, 7.056], [-0.916, 4.713, 7.119], [-7.061, 8.885, 7.119], [-4.874, 5.633, 7.176], [-11.02, 9.806, 7.176], [-1.518, 2.239, 8.0], [-7.664, 6.412, 8.0], [-2.752, 6.767, 8.139], [-8.897, 10.94, 8.139], [0.715, 3.43, 8.873], [-5.43, 7.602, 8.873], [-3.309, 4.28, 8.94], [-9.455, 8.452, 8.94], [-1.298, 3.95, 9.203], [-7.443, 8.123, 9.203], [-4.438, 6.082, 9.178], [-10.583, 10.254, 9.178], [-1.737, 7.272, 9.631], [-7.882, 11.445, 9.631], [-1.51, 1.04, 9.638], [-7.656, 5.212, 9.638], [-5.668, 4.873, 9.895], [-11.813, 9.045, 9.895], [-0.72, 5.748, 9.95], [-6.866, 9.921, 9.95], [-3.394, 6.539, 10.678], [-9.54, 10.712, 10.678], [-1.357, 2.782, 10.856], [-7.502, 6.955, 10.856], [-4.024, 3.567, 11.595], [-10.171, 7.726, 11.59], [0.923, 4.452, 11.607], [-5.229, 8.618, 11.598], [-3.242, 8.293, 11.886], [-9.385, 12.439, 11.894], [-2.994, 2.048, 11.918], [-9.139, 6.207, 11.923], [-0.326, 3.272, 12.331], [-6.458, 7.433, 12.341], [-3.398, 5.368, 12.335], [-9.526, 9.507, 12.302], [-1.401, 5.04, 12.646], [-7.551, 9.2, 12.654], [0.665, 1.713, 12.636], [-5.484, 5.887, 12.692], [-1.964, 2.541, 13.412], [-8.13, 6.68, 13.434], [-3.301, 7.142, 13.547], [-9.394, 11.223, 13.549], [0.247, 3.723, 14.293], [-5.937, 7.918, 14.278], [-3.74, 4.647, 14.277], [-9.9, 8.751, 14.273], [-1.766, 4.332, 14.627], [-7.949, 8.458, 14.614], [1.305, 2.185, 14.522], [-4.836, 6.416, 14.618], [-2.124, 7.628, 14.973], [-8.303, 11.776, 15.033], [0.922, 5.488, 15.01], [-5.29, 9.629, 15.052], [0.081, 0.92, 15.35], [-6.044, 5.196, 15.51], [-1.158, 6.08, 15.406], [-7.324, 10.169, 15.611], [-3.725, 6.659, 16.144], [-10.188, 11.062, 16.162], [-4.314, 10.354, 17.631], [-4.599, 7.736, 17.733], [-1.845, 9.092, 17.599], [-6.88, 11.404, 17.589], [-7.031, 8.774, 17.576], [-9.4, 12.564, 17.494], [-9.537, 9.806, 17.724], [-11.94, 13.732, 17.794], [-9.238, 15.291, 17.612], [-14.339, 14.888, 17.476], [-11.677, 16.298, 17.759], [-3.041, 11.062, 19.834], [-3.201, 8.387, 19.829], [-3.398, 5.74, 19.842], [-5.514, 12.168, 19.845], [-5.718, 9.554, 19.847], [-8.034, 13.312, 19.804], [-8.212, 10.678, 19.819], [-10.5, 14.449, 19.847], [-10.696, 11.811, 19.827], [-13.049, 15.604, 19.884], [-13.218, 12.946, 19.882], [-4.384, 10.287, 22.088], [-4.554, 7.632, 22.088], [-1.892, 9.149, 22.088], [-6.876, 11.425, 22.088], [-7.046, 8.77, 22.088], [-9.368, 12.563, 22.088], [-9.538, 9.908, 22.088], [-11.86, 13.701, 22.088], [-9.198, 15.218, 22.088], [-14.353, 14.839, 22.088], [-11.69, 16.356, 22.088], [-3.052, 11.046, 24.31], [-3.223, 8.39, 24.31], [-3.393, 5.735, 24.31], [-5.545, 12.184, 24.31], [-5.715, 9.528, 24.31], [-8.037, 13.322, 24.31], [-8.207, 10.666, 24.31], [-10.529, 14.46, 24.31], [-10.699, 11.804, 24.31], [-13.021, 15.597, 24.31], [-13.192, 12.942, 24.31]]}, "run_times": ["search of a film's placings with PET-MAD (124 atoms): 89 s on 16 vCPUs (AMD EPYC).", "r²SCAN+rVV10 relaxation of a slab, 5 runs (44 to 124 atoms): 46 to 345 s each on 16 vCPUs (AMD EPYC, Intel Xeon).", "r²SCAN+rVV10 levels of a slab (124 atoms): 59 s on 16 vCPUs (AMD EPYC)."]}